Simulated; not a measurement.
{"material": "amorphous SiO₂/largely crystalline HfO₂ with an oxide layer of 75% U and 25% Te", "family": "dipole layers between amorphous silica and largely crystalline hafnia", "design": {"dopant": "Te", "codopant": "U", "share": 75}, "added_cations_1e14_per_cm2": {"Te": 1.81, "U": 5.44}, "method": "Learned potentials made this structure. NEP89 quenched the two films, and PET-MAD relaxed them, and then, with every mass set to 25 u, melted the middle of the stack at 5000 K, held it at 3200 K for 4.5 ps, cooled it to 1400 K in 9 ps and then to 100 K, and relaxed it. r²SCAN at 500 eV (PAW, Γ point, dipole correction) then relaxed it for up to 12 steps, towards 0.12 eV/Å. Atoms tagged 0 stayed where the potentials put them, and those tagged 2 moved as one body. The undoped stacks' and crystalline oxides' values were calculated beforehand in the DFT code, with the same PAW files. A threshold shift is the vacuum step of a blank, which is the same stack with a layer of HfO₂, less this stack's.", "check_against_measurements": "This method missed its check: for six elements, differences between mean shifts were 0.32 V off, where 0.25 was allowed and predicting no change gives 0.44. That supports a large change's direction, and not its size. The other quantities are unchecked. No measured shift was compared for Te. No measured shift was compared for U.", "limits": "There is no silicon channel, gate metal or fixed charge, and the layer was put at the interface by hand. The potentials have no explicit long-range electrostatics. PET-MAD's energies favour large dipoles more than r²SCAN's do, so it probably exaggerates differences between layers. The slab's free faces can set its gap. The melt's height is fixed by an assumed volume for each oxide, which the added thickness mostly repeats.", "note": "This is one small glass. Its step scatters from glass to glass by 0.6 to 1.2 V, depending on the layer, so only the mean of many is a prediction. A state's shares are as the DFT code divides it among the atoms, and another division would give other shares.", "zero_of_the_shifts": "The blank only adds HfO₂ to HfO₂, which should shift nothing, yet its vacuum step lies 0.26 ± 0.05 V from that of the stack with no layer, for an unknown cause. So the zero of these shifts is unsure by about that much, and those from the blank were mostly more negative than the measured ones.", "threshold_shift_of_all_cells_V": {"mean": -0.305, "standard_error": 0.071, "cells": 121, "mean_from_the_stack_with_no_layer": -0.029}, "r2SCAN": {"vacuum_step_hafnia_less_silica_eV": -1.126, "slab_gap_eV": 1.164, "highest_filled_state_shares": {"O": 0.95, "Si": 0.0, "Hf": 0.04, "U": 0.0, "Te": 0.0}, "lowest_empty_state_shares": {"O": 0.09, "Si": 0.0, "Hf": 0.0, "U": 0.91, "Te": 0.0}, "threshold_shift_V": -0.797, "largest_force_left_eV_per_angstrom": 0.496, "dopants": {"Te": {"effective_coordination_number": 3.3, "oxygen_bond_angstrom": 1.916, "share_of_its_oxygens_on_Si": 0.57, "share_of_its_oxygens_on_Hf": 0.0}, "U": {"effective_coordination_number": 4.22, "oxygen_bond_angstrom": 1.995, "share_of_its_oxygens_on_Si": 0.42, "share_of_its_oxygens_on_Hf": 0.19}}, "Si_O_Si_bridges": 39, "oxygens_on_one_Si": 18, "O_O_bonds": 0}, "structure_from_the_learned_potentials": {"cell_angstrom": [10.5, 10.5, 30.0], "elements": "O O O O O Si O Si O O O O Si O Si O Si O Si O O O O Si O Si Si Si O Si O O O Si O Si Si O Si Si O O Si O O Si O Si O O O O O O O Si Si O O O O Si O O O O O O Si O O Si O O O O Hf O Hf Hf Hf Hf O O O O O O O Hf O O O O O O Hf O Hf Hf O O O O O O Hf O O O O Hf O Hf O O O Hf O Hf O O O O Hf O O O O O Hf Hf Hf O O Hf Hf O O Hf O Hf Hf Hf O O O U O O O U U O O O O O Te O O U U O U O O O O O O O O Te", "tags": "111010001010100110011111111010010001111111010010001100111010000001000010112111222221212221211121221211112122112121212222221122122212111112112112111111111111111111111111111111", "positions_angstrom": [[3.797, 2.136, 9.662], [2.532, 7.723, 9.733], [5.78, 3.241, 11.026], [7.817, 4.798, 7.824], [10.327, 3.889, 11.85], [1.522, 1.25, 6.074], [5.402, 3.393, 7.567], [4.64, 0.647, 6.205], [3.814, 7.961, 18.61], [2.52, 8.545, 5.253], [4.158, 4.652, 9.611], [1.077, 5.396, 6.554], [4.295, 0.67, 9.239], [9.558, 6.74, 7.785], [8.636, 4.002, 6.668], [9.68, 0.947, 9.347], [1.532, 7.034, 10.795], [3.071, 0.876, 5.959], [10.462, 2.067, 8.427], [8.812, 6.872, 12.25], [2.087, 7.061, 12.327], [8.06, 7.017, 9.749], [10.129, 9.952, 17.025], [0.303, 4.286, 10.345], [5.774, 10.233, 14.97], [10.424, 0.461, 13.692], [3.887, 8.613, 17.125], [1.106, 8.886, 5.971], [0.087, 7.736, 10.586], [4.436, 5.568, 5.572], [0.708, 10.421, 5.511], [0.742, 3.004, 9.518], [4.964, 9.688, 5.571], [10.241, 6.297, 6.366], [1.336, 2.779, 5.468], [6.913, 2.512, 11.915], [4.223, 3.369, 10.618], [7.886, 1.578, 11.017], [5.932, 0.227, 16.597], [9.105, 0.518, 10.841], [8.826, 5.41, 14.992], [9.436, 4.87, 9.744], [2.011, 4.146, 6.1], [8.649, 9.418, 10.896], [1.316, 8.785, 7.597], [4.153, 4.334, 8.052], [9.134, 10.33, 14.414], [5.995, 3.208, 6.043], [0.04, 7.7, 5.588], [4.352, 5.691, 7.193], [1.417, 5.446, 10.413], [5.372, 0.136, 10.344], [7.597, 3.036, 5.937], [9.241, 5.176, 5.699], [3.002, 10.204, 9.158], [1.569, 2.493, 15.606], [8.983, 7.79, 10.897], [9.753, 3.099, 7.409], [3.928, 2.924, 19.077], [5.626, 4.54, 5.178], [3.855, 8.33, 7.492], [4.02, 8.399, 5.862], [4.667, 7.1, 5.126], [5.421, 1.825, 5.439], [1.115, 1.322, 7.618], [1.069, 9.765, 13.684], [2.792, 3.655, 7.453], [5.012, 0.698, 7.789], [2.661, 8.774, 8.515], [3.067, 4.83, 5.058], [3.134, 3.614, 11.772], [8.626, 5.834, 8.754], [7.309, 7.974, 19.266], [7.366, 2.87, 19.163], [2.1, 2.026, 24.94], [9.05, 8.393, 21.086], [5.595, 6.733, 19.51], [5.723, 5.606, 21.228], [7.35, 8.424, 24.513], [2.099, 5.837, 23.418], [0.35, 8.425, 24.516], [0.35, 3.173, 24.516], [7.35, 6.95, 23.125], [9.166, 0.361, 21.293], [0.349, 9.675, 22.931], [4.628, 10.025, 17.233], [0.351, 1.702, 23.126], [5.601, 7.279, 24.94], [0.35, 4.425, 22.933], [3.78, 9.618, 20.838], [9.098, 9.718, 24.887], [0.307, 8.023, 19.347], [0.21, 2.848, 19.127], [7.408, 5.457, 19.245], [9.099, 2.026, 24.939], [9.08, 3.017, 21.1], [3.851, 8.423, 24.517], [7.349, 1.701, 23.125], [5.551, 1.631, 19.444], [5.599, 5.837, 23.418], [9.159, 6.9, 17.479], [2.728, 3.185, 14.7], [5.599, 3.049, 20.979], [3.777, 8.75, 13.92], [2.1, 7.277, 24.942], [3.72, 0.463, 19.371], [5.599, 0.588, 23.415], [9.1, 7.277, 24.941], [5.57, 0.351, 21.244], [5.525, 5.54, 17.629], [3.848, 4.423, 22.934], [0.418, 9.494, 20.804], [7.349, 9.674, 22.93], [2.002, 6.77, 19.484], [3.848, 9.673, 22.932], [2.077, 3.024, 20.788], [2.097, 9.718, 24.89], [2.099, 0.588, 23.416], [0.35, 6.952, 23.126], [9.1, 0.589, 23.414], [5.6, 2.028, 24.94], [5.599, 4.469, 24.892], [7.378, 0.386, 19.431], [9.068, 5.589, 21.268], [7.35, 3.173, 24.516], [3.85, 1.701, 23.127], [0.403, 0.401, 19.363], [3.849, 6.95, 23.129], [7.348, 4.424, 22.932], [2.097, 4.468, 24.893], [7.354, 4.158, 20.835], [9.1, 5.838, 23.417], [7.256, 9.426, 20.78], [2.073, 0.269, 21.362], [0.2, 5.5, 19.248], [2.061, 1.754, 19.035], [3.807, 4.112, 20.765], [9.099, 4.467, 24.889], [1.928, 5.565, 21.229], [9.133, 1.57, 19.674], [5.6, 9.719, 24.889], [0.332, 4.137, 20.772], [9.073, 6.95, 19.676], [3.85, 3.173, 24.517], [2.479, 8.778, 16.378], [7.325, 9.994, 16.948], [4.578, 5.319, 13.278], [2.818, 4.889, 13.412], [2.77, 6.406, 14.934], [1.989, 1.796, 17.0], [5.896, 1.679, 17.286], [6.937, 4.312, 17.247], [10.478, 5.512, 16.855], [3.778, 5.675, 19.541], [10.111, 0.786, 12.113], [0.561, 1.693, 14.566], [7.724, 3.669, 12.719], [2.252, 8.287, 20.825], [4.986, 0.07, 12.276], [1.665, 6.312, 17.399], [5.407, 8.327, 20.812], [1.894, 8.099, 14.442], [9.28, 4.95, 13.229], [0.786, 5.222, 13.784], [8.952, 8.97, 16.126], [6.133, 1.505, 12.921], [0.086, 7.585, 15.26], [0.719, 3.84, 16.104], [6.664, 3.739, 15.546], [7.599, 7.941, 15.234], [4.976, 7.721, 16.197], [3.391, 0.873, 12.299], [8.93, 4.116, 17.283], [5.624, 8.333, 14.524]]}, "structure_after_r2SCAN": {"cell_angstrom": [10.5, 10.5, 30.0], "elements": "O O O O O Si O Si O O O O Si O Si O Si O Si O O O O Si O Si Si Si O Si O O O Si O Si Si O Si Si O O Si O O Si O Si O O O O O O O Si Si O O O O Si O O O O O O Si O O Si O O O O Hf O Hf Hf Hf Hf O O O O O O O Hf O O O O O O Hf O Hf Hf O O O O O O Hf O O O O Hf O Hf O O O Hf O Hf O O O O Hf O O O O O Hf Hf Hf O O Hf Hf O O Hf O Hf Hf Hf O O O U O O O U U O O O O O Te O O U U O U O O O O O O O O Te", "tags": "111010001010100110011111111010010001111111010010001100111010000001000010112111222221212221211121221211112122112121212222221122122212111112112112111111111111111111111111111111", "positions_angstrom": [[3.778, 2.12, 9.691], [2.508, 7.845, 9.84], [5.613, 3.236, 11.25], [7.817, 4.798, 7.824], [10.651, 4.245, 11.847], [1.522, 1.25, 6.074], [5.402, 3.393, 7.567], [4.64, 0.647, 6.205], [3.344, 7.506, 18.397], [2.52, 8.545, 5.253], [4.161, 4.622, 9.622], [1.077, 5.396, 6.554], [4.291, 0.67, 9.238], [9.558, 6.74, 7.785], [8.636, 4.002, 6.668], [9.628, 0.936, 9.251], [1.387, 7.018, 10.664], [3.071, 0.876, 5.959], [10.462, 2.067, 8.427], [8.645, 7.013, 12.125], [1.589, 6.734, 12.278], [7.955, 7.027, 9.65], [10.378, 9.339, 16.395], [0.346, 4.373, 10.223], [5.461, 9.761, 14.937], [10.248, 0.25, 13.503], [3.725, 8.289, 17.032], [1.106, 8.886, 5.971], [-0.041, 7.767, 10.434], [4.436, 5.568, 5.572], [0.708, 10.421, 5.511], [0.697, 2.984, 9.551], [4.964, 9.688, 5.571], [10.241, 6.297, 6.366], [1.336, 2.779, 5.468], [6.908, 2.498, 11.875], [4.106, 3.365, 10.671], [7.743, 1.629, 10.777], [5.852, -0.18, 16.478], [8.955, 0.552, 10.693], [8.342, 5.384, 14.594], [9.358, 4.873, 9.824], [2.011, 4.146, 6.1], [8.49, 9.466, 10.727], [1.316, 8.785, 7.597], [4.153, 4.334, 8.052], [8.986, 9.941, 14.109], [5.995, 3.208, 6.043], [0.04, 7.7, 5.588], [4.352, 5.691, 7.193], [1.38, 5.56, 9.914], [5.344, 0.109, 10.356], [7.597, 3.036, 5.937], [9.241, 5.176, 5.699], [2.991, 10.225, 9.118], [1.193, 2.016, 15.741], [8.862, 7.872, 10.741], [9.753, 3.099, 7.409], [3.163, 2.298, 18.9], [5.626, 4.54, 5.178], [3.855, 8.33, 7.492], [4.02, 8.399, 5.862], [4.667, 7.1, 5.126], [5.421, 1.825, 5.439], [1.115, 1.322, 7.618], [0.983, 9.655, 13.335], [2.792, 3.655, 7.453], [5.012, 0.698, 7.789], [2.661, 8.774, 8.515], [3.067, 4.83, 5.058], [2.9, 3.647, 11.71], [8.626, 5.834, 8.754], [6.559, 7.459, 18.984], [6.678, 2.408, 18.793], [1.315, 1.471, 24.674], [8.265, 7.816, 20.823], [4.893, 6.141, 19.228], [4.938, 4.999, 20.958], [6.565, 7.869, 24.247], [1.314, 5.283, 23.152], [-0.435, 7.87, 24.25], [-0.435, 2.619, 24.249], [6.565, 6.396, 22.859], [8.398, -0.213, 21.032], [-0.436, 9.121, 22.665], [4.859, 9.417, 17.418], [-0.434, 1.148, 22.859], [4.816, 6.724, 24.673], [-0.435, 3.87, 22.666], [3.079, 8.962, 20.57], [8.313, 9.163, 24.62], [-0.435, 7.457, 19.158], [-0.51, 2.228, 18.971], [6.702, 4.943, 18.998], [8.314, 1.471, 24.673], [8.288, 2.451, 20.838], [3.066, 7.869, 24.25], [6.564, 1.146, 22.859], [4.726, 0.972, 19.217], [4.814, 5.282, 23.151], [8.698, 6.588, 17.173], [2.409, 2.811, 14.964], [4.907, 2.449, 20.672], [3.572, 8.429, 13.623], [1.314, 6.722, 24.675], [3.016, -0.221, 19.055], [4.814, 0.033, 23.149], [8.315, 6.722, 24.674], [4.768, -0.217, 20.98], [4.779, 4.88, 17.457], [3.063, 3.869, 22.668], [-0.373, 8.924, 20.551], [6.564, 9.12, 22.663], [1.246, 6.208, 19.27], [3.063, 9.119, 22.666], [1.344, 2.496, 20.628], [1.312, 9.164, 24.623], [1.314, 0.034, 23.15], [-0.435, 6.397, 22.86], [8.315, 0.034, 23.148], [4.814, 1.473, 24.674], [4.814, 3.914, 24.625], [6.593, -0.095, 19.22], [8.335, 5.037, 20.988], [6.564, 2.618, 24.25], [3.065, 1.147, 22.86], [-0.48, -0.254, 19.032], [3.064, 6.395, 22.863], [6.562, 3.87, 22.666], [1.312, 3.914, 24.626], [6.618, 3.633, 20.586], [8.315, 5.283, 23.15], [6.498, 8.861, 20.532], [1.294, -0.231, 20.977], [-0.515, 4.924, 18.949], [1.298, 1.078, 19.045], [3.099, 3.565, 20.516], [8.314, 3.912, 24.623], [1.127, 5.025, 20.976], [8.38, 0.989, 19.418], [4.815, 9.164, 24.622], [-0.434, 3.578, 20.538], [8.3, 6.412, 19.374], [3.065, 2.618, 24.25], [2.482, 8.748, 16.13], [7.432, 10.103, 16.69], [4.193, 4.84, 13.634], [2.436, 4.455, 13.643], [2.381, 6.27, 14.832], [1.499, 1.082, 17.001], [5.338, 1.304, 16.891], [6.135, 3.534, 17.031], [9.878, 4.978, 16.666], [3.011, 5.148, 19.303], [9.914, 0.802, 11.996], [0.278, 1.402, 14.516], [7.897, 3.624, 12.508], [1.516, 7.725, 20.582], [5.078, 0.036, 12.298], [0.98, 5.964, 17.156], [4.714, 7.727, 20.647], [1.663, 7.997, 14.269], [9.248, 5.151, 13.038], [0.426, 4.612, 14.296], [8.838, 8.644, 15.831], [6.36, 1.369, 12.927], [-0.245, 7.294, 14.637], [0.327, 3.229, 16.451], [6.031, 3.725, 15.25], [7.271, 7.821, 15.152], [4.674, 7.285, 16.042], [3.579, 0.986, 12.447], [8.264, 3.846, 16.786], [5.324, 7.896, 14.391]]}, "run_times": ["melt and quench of 2 cells with the learned potential PET-MAD, 64 runs (174 atoms): 2,227 to 6,177 s each on 4 vCPUs (AMD EPYC, Intel Xeon).", "r²SCAN relaxation, 127 runs (174 atoms): 573 to 6,241 s each on 16 vCPUs (AMD EPYC, Intel Xeon).", "HSE06 single point, 4 runs (174 atoms): 844 to 1,177 s each on 16 vCPUs (AMD EPYC)."]}